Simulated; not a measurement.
{"formula": "Rb2Se2S", "space_group": "Cmc2_1", "property": "electric field gradients and quadrupole couplings", "method": {"name": "r²SCAN+rVV10", "program": "dft", "known_error": "In our tests on 74 crystals, 83 quadrupole couplings of various elements lay typically 10% from the measured ones, and within 25% four times in five, though small ones can be far off."}, "notes": ["The gradients are for atoms at rest. Vzz is the tensor's principal value of largest size. A coupling is the size of eQVzz/h, for the isotope's tabulated quadrupole moment Q (Stone, IAEA, INDC(NDS)-0833, 2021). A site's number counts its element's sites in the structure's order.", "The remaining notes are on the crystal's structure and ground state.", "The gap in r²SCAN+rVV10 is typically 20 to 30% too narrow, by our tests."], "structure": {"cell": {"a": 7.661, "b": 11.025, "c": 7.691}, "sites": [["Rb", "4a", 0, 0.089, 0], ["Rb", "4a", 0, 0.3984, 0.2494], ["Se", "8b", 0.2365, 0.3432, 0.8616], ["S", "4a", 0, 0.3048, 0.6969]], "relaxed_in": "r²SCAN+rVV10", "starting_structure": "a calculated one, made by putting other elements into a structure from the Materials Project or the Crystallography Open Database and relaxing it with the learned potential PET-OMat"}, "values": {"sites": {"Rb1": {"Vzz_1e21_V_per_m2": 1.02, "asymmetry": 0.47, "Vzz_axis": "at 27° to its shortest bond (to S)", "isotope": "87Rb", "quadrupole_coupling_size_MHz": 3.28, "highest_NQR_line_MHz": 1.7}, "Rb2": {"Vzz_1e21_V_per_m2": -2.44, "asymmetry": 0.3, "Vzz_axis": "towards a neighbouring S", "isotope": "87Rb", "quadrupole_coupling_size_MHz": 7.87, "highest_NQR_line_MHz": 3.99}, "Se": {"Vzz_1e21_V_per_m2": 62.9, "asymmetry": 0.05}, "S": {"Vzz_1e21_V_per_m2": -27.7, "asymmetry": 0.45, "isotope": "33S", "quadrupole_coupling_size_MHz": 46.4, "highest_NQR_line_MHz": 24.0}}}, "ground_state": {"method": "r²SCAN+rVV10", "program": "dft", "energy_above_hull_meV_per_atom": 32, "magnetic_order": "none"}, "run_times": {"this_property": ["r²SCAN+rVV10 single point with electric field gradients (10 atoms, 128 k-points): 30 s on 4 vCPUs (Intel Xeon)."]}}